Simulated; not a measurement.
{"series": "cyclo[C(CCH)CCHCHCH]* → cyclo[C(CC)CCHCHCH]* + H*, on the clean faces of conductors", "what_changes": "the face", "about": "These values are gathered from the members' own records, and the series may have further members that aren't given here. A pair of members is compared in the methods that have both. The methods disagree on it if two put it in opposite orders, each by more than any stated margin, and it's otherwise too close to tell if one is within that margin. Signs are counted likewise. A percentage is null where the mean size is within the margin. Agreement between methods doesn't show that they're right.", "quantities": [{"quantity": "the reaction's energy, in eV", "methods_and_checks": ["Plane-wave PAW DFT. rev-vdW-DF2 made the structures and vibrations, from starts that learned potentials proposed, and r²SCAN+rVV10, optB88-vdW and RPBE are single points on those structures. optB88-vdW is close kin to rev-vdW-DF2, so their agreement shows little, and RPBE has no dispersion, so it binds large fragments too weakly. A star marks what is adsorbed. Each fragment is alone in its cell on a clean face, where a film that grows is crowded and rough. Energies are electronic, with no zero-point energy unless they say so. Against 9 binding energies of H, O and small molecules on Ru, Rh and Ir, derived from measurements, the mean absolute error was 0.33 eV (29% of the mean size) in rev-vdW-DF2, 0.49 (43%) in r²SCAN+rVV10, 0.33 (29%) in optB88-vdW and 0.29 (25%) in RPBE. In rev-vdW-DF2, all of them were too strong. RPBE's error is mostly that of NH₃ and two alkanes, which it binds too weakly or not at all. In rev-vdW-DF2, 7 differences between them of over 0.2 eV (0.61 on average) were 25% off, and 100% had the right sign. So rev-vdW-DF2 missed our pass mark (0.2 eV and 25%, with differences under 50% off and 85% right in sign). Trends between faces are barely tested. No measured case had a halogen, a precursor or a large ligand, or was on Mo or a compound."], "members": [{"member": "CoAl(110)", "rev-vdW-DF2": 0.17, "r²SCAN+rVV10": 0.13, "optB88-vdW": 0.18, "RPBE": 0.23}, {"member": "IrAl(110)", "rev-vdW-DF2": 0.35, "r²SCAN+rVV10": 0.3, "optB88-vdW": 0.39, "RPBE": 0.51}, {"member": "NiAl(110)", "rev-vdW-DF2": 0.24, "r²SCAN+rVV10": 0.17, "optB88-vdW": 0.25, "RPBE": 0.32}], "agreement": {"margin": 0.05, "all methods but RPBE": {"on_each_member's_sign": {"agree": 3, "disagree": 0}, "on_each_pair's_order": {"agree": 2, "disagree": 0, "too_close_to_tell": 1}}, "all methods": {"on_each_member's_sign": {"agree": 3, "disagree": 0}, "on_each_pair's_order": {"agree": 2, "disagree": 0, "too_close_to_tell": 1}}, "r²SCAN+rVV10 against rev-vdW-DF2": {"on_each_member's_sign": {"agree": 3, "disagree": 0}, "on_each_pair's_order": {"agree": 2, "disagree": 0, "too_close_to_tell": 1}, "mean_difference": -0.0533, "mean_absolute_difference_as_percent_of_the_mean_size": 21.1, "mean_absolute_difference_in_changes_between_members_as_percent_of_their_mean_size": 16.7}, "optB88-vdW against rev-vdW-DF2": {"on_each_member's_sign": {"agree": 3, "disagree": 0}, "on_each_pair's_order": {"agree": 3, "disagree": 0}, "mean_difference": 0.02, "mean_absolute_difference_as_percent_of_the_mean_size": 7.9, "mean_absolute_difference_in_changes_between_members_as_percent_of_their_mean_size": 16.7}, "RPBE against rev-vdW-DF2": {"on_each_member's_sign": {"agree": 3, "disagree": 0}, "on_each_pair's_order": {"agree": 3, "disagree": 0}, "mean_difference": 0.1, "mean_absolute_difference_as_percent_of_the_mean_size": 39.5, "mean_absolute_difference_in_changes_between_members_as_percent_of_their_mean_size": 55.6}}}, {"quantity": "the barrier, as the rise from the reactants to the highest of them, the top and the products, in eV", "methods_and_checks": ["Plane-wave PAW DFT. rev-vdW-DF2 made the structures and vibrations, from starts that learned potentials proposed, and r²SCAN+rVV10, optB88-vdW and RPBE are single points on those structures. optB88-vdW is close kin to rev-vdW-DF2, so their agreement shows little, and RPBE has no dispersion, so it binds large fragments too weakly. A star marks what is adsorbed. Each fragment is alone in its cell on a clean face, where a film that grows is crowded and rough. Energies are electronic, with no zero-point energy unless they say so. Against 15 barriers of small molecules on Ru, Rh, Ir and NiAl, derived from measurements (three are those of functionals that match molecular beams, one of them RPBE), the mean absolute error was 0.41 eV (46% of the mean size) in rev-vdW-DF2, 0.50 (55%) in r²SCAN+rVV10, 0.35 (39%) in optB88-vdW and 0.16 (18%) in RPBE. On average rev-vdW-DF2 put the 7 from the gas 0.56 eV (77%) too low, the 5 splittings on the surface 0.29 eV (31%) too low and the 3 recombinations 0.28 eV (22%) too high. In rev-vdW-DF2, 29 differences between them of over 0.2 eV (0.87 on average) were 58% off, and 86% had the right sign. So rev-vdW-DF2 missed our pass mark (0.2 eV and 25%, with differences under 50% off and 85% right in sign). RPBE met it. Trends between faces are barely tested. No measured case had a halogen, a precursor or a large ligand, or was on Mo or a silicide."], "members": [{"member": "CoAl(110)", "rev-vdW-DF2": 1.06, "r²SCAN+rVV10": 1.08, "optB88-vdW": 1.08, "RPBE": 1.13}, {"member": "IrAl(110)", "rev-vdW-DF2": 1.35, "r²SCAN+rVV10": 1.37, "optB88-vdW": 1.43, "RPBE": 1.53}, {"member": "NiAl(110)", "rev-vdW-DF2": 1.02, "r²SCAN+rVV10": 1.04, "optB88-vdW": 1.03, "RPBE": 1.11}], "agreement": {"margin": 0.05, "all methods but RPBE": {"on_each_member's_sign": {"agree": 3, "disagree": 0}, "on_each_pair's_order": {"agree": 2, "disagree": 0, "too_close_to_tell": 1}}, "all methods": {"on_each_member's_sign": {"agree": 3, "disagree": 0}, "on_each_pair's_order": {"agree": 2, "disagree": 0, "too_close_to_tell": 1}}, "r²SCAN+rVV10 against rev-vdW-DF2": {"on_each_member's_sign": {"agree": 3, "disagree": 0}, "on_each_pair's_order": {"agree": 2, "disagree": 0, "too_close_to_tell": 1}, "mean_difference": 0.02, "mean_absolute_difference_as_percent_of_the_mean_size": 1.7, "mean_absolute_difference_in_changes_between_members_as_percent_of_their_mean_size": 0.0}, "optB88-vdW against rev-vdW-DF2": {"on_each_member's_sign": {"agree": 3, "disagree": 0}, "on_each_pair's_order": {"agree": 2, "disagree": 0, "too_close_to_tell": 1}, "mean_difference": 0.0367, "mean_absolute_difference_as_percent_of_the_mean_size": 3.2, "mean_absolute_difference_in_changes_between_members_as_percent_of_their_mean_size": 21.2}, "RPBE against rev-vdW-DF2": {"on_each_member's_sign": {"agree": 3, "disagree": 0}, "on_each_pair's_order": {"agree": 2, "disagree": 0, "too_close_to_tell": 1}, "mean_difference": 0.113, "mean_absolute_difference_as_percent_of_the_mean_size": 9.9, "mean_absolute_difference_in_changes_between_members_as_percent_of_their_mean_size": 33.3}}}]}